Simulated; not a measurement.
{"formula": "GaAs", "space_group": "F-43m", "property": "a dopant's or impurity's charge states, levels and formation energy", "of": {"defect": "interstitial Ta"}, "series": ["Guests between the atoms in GaAs (F-43m)", "Ta between the atoms in different crystals"], "results": {"r²SCAN": {"method": {"name": "r²SCAN supercell at one k-point, searched from several starting structures in PBEsol, corrected for its size, and set against HSE06's band edges, with the energies of the states that are stable or nearly so from a larger supercell of 128 atoms at four k-points", "program": "VASP 6.6.1 for the supercells and the alignment of the band edges, and our DFT code for the host's permittivities, gap in HSE06 and competing phases, with our own scripts for the search, the relaxations and the size correction", "known_error": "As it's run here, against 10 measured levels of interstitials (all in Si or Ge), this method was 0.08 eV off on average, or 7% of the gap (18% at worst), where guessing mid-gap is 27% off. Any that it didn't find in the gap (2) count as at its edge. That passed our mark. As it's run here, against 33 measured levels of 4d and 5d metals on a site (21 in Si or Ge), this method was 0.18 eV off on average, or 14% of the gap (35% at worst), and mostly too high, where guessing mid-gap is 26% off. Any that it didn't find in the gap (5) count as at its edge. That passed our mark. The tests of the method as it's run here weren't blind: the calculation, and our rules for which values count, were refined after results on those cases had been seen, though nothing was fitted to them. Formation energies were checked only for 8 interstitial 3d metals in Si, and were 0.43 eV (16%) from measured ones on average, and mostly too low.", "formation_energies": "They are VASP's, all lowered by 0.04 eV, which is our DFT code's difference from it on single points at a charge of +2, each with its own elements. That is because VASP's PAW files here are lighter."}, "values": {"host_band_gap_in_HSE06_eV": 1.36, "stable_charges": [2, 1, 0], "transition_levels": [{"charges": "+2/+1", "above_valence_band_eV": 0.82, "below_conduction_band_eV": 0.54}, {"charges": "+1/0", "above_valence_band_eV": 1.19, "below_conduction_band_eV": 0.16}], "formation_energy_with_fermi_level_at_valence_band_top_eV": {"+4": 3.48, "+3": 3.23, "+2": 3.04, "+1": 3.85, "0": 5.05, "-1": 6.73}, "formation_energy_with_fermi_level_in_mid_gap_eV": 4.39, "growth_for_these_energies": {"favours_the_defect": "most", "chemical_potentials_from_elements_at_0_K_eV": {"Ta": -0.51}, "in_equilibrium_with": ["solid Ta₃Ga₂ from the Materials Project", "solid TaAs from the Materials Project"]}, "unpaired_electrons": {"+2": 3, "+1": 2, "0": 1}, "capture_of_a_carrier": {"check_of_the_relaxation_energy": {"method": "r²SCAN in VASP, on its own structures, corrected for each cell's size", "in_the_first_supercell_at_one_k_point_eV": 0.22, "in_128_atoms_with_four_k_points_eV": 0.19}, "charge_before": 1, "captures": "hole", "zero_phonon_line_eV": 0.82, "relaxation_energy_eV": 0.22, "mean_phonon_energy_meV": 22, "huang_rhys_factor": 10.0, "classical_barrier_to_nonradiative_capture_eV": 0.4, "emission_peak_if_radiative_eV": 0.59, "emission_width_at_300_K_eV": 0.26}}, "bader_charges": {"method": "Bader's partition of r²SCAN's density in our DFT code, on VASP's structures and spins, in units of e. They are usually much smaller than formal charges.", "by_the_cell's_charge": {"+2": {"guest": 1.1, "nearest_neighbours": [{"element": "Ga", "count": 4, "mean_charge": 0.64, "in_the_perfect_crystal": 0.77}, {"element": "As", "count": 6, "mean_charge": -0.8, "in_the_perfect_crystal": -0.77}]}, "+1": {"guest": 0.97, "nearest_neighbours": [{"element": "Ga", "count": 4, "mean_charge": 0.62, "in_the_perfect_crystal": 0.77}, {"element": "As", "count": 6, "mean_charge": -0.82, "in_the_perfect_crystal": -0.77}]}, "0": {"guest": 0.88, "nearest_neighbours": [{"element": "Ga", "count": 4, "mean_charge": 0.6, "in_the_perfect_crystal": 0.77}, {"element": "As", "count": 6, "mean_charge": -0.84, "in_the_perfect_crystal": -0.77}]}}}, "second_code": {"method": "Our DFT code repeated the stable states in r²SCAN as single points on VASP's structures and spins, with its own PAW files and its own energies of the elements. It then searched each for a lower electronic state, with the spin free and the atoms held. The structures, the band edges, any change in a larger supercell and any hydrogen-like estimate are taken from the first calculation, so those aren't checked.", "levels_above_valence_band": {"(+2/+1)": {"VASP_eV": 0.82, "dft_eV": 0.83, "difference_as_percent_of_the_gap": 0.9}, "(+1/0)": {"VASP_eV": 1.19, "dft_eV": 1.2, "difference_as_percent_of_the_gap": 0.5}}, "formation_energy_from_the_elements_in_mid_gap": {"VASP_eV": 3.93, "dft_eV": 3.89, "difference_as_percent": -1.1}, "search_by_charge": {"+2": "It found no state more than 0.05 eV lower.", "+1": "It found no state more than 0.05 eV lower.", "0": "It found no state more than 0.05 eV lower."}}}, "HSE06": {"method": {"name": "HSE06 supercell at one k-point, with the atoms relaxed from where r²SCAN left them after a search in PBEsol, and corrected for its size, with r²SCAN's changes of energy in a larger supercell of 128 atoms at four k-points", "program": "Our DFT code, after the semilocal runs in VASP 6.6.1, with our own scripts for the search, the relaxations and the size correction", "known_error": "As it's run here, against 9 measured levels of interstitials (all in Si or Ge), this method was 0.13 eV off on average, or 12% of the gap (28% at worst), where guessing mid-gap is 26% off. Any that it didn't find in the gap (2) count as at its edge. That missed our pass mark, since it lacked over a fifth of the levels. It gave no value for 1 more. As it's run here, against 33 measured levels of 4d and 5d metals on a site (21 in Si or Ge), this method was 0.12 eV off on average, or 10% of the gap (32% at worst), and mostly too high, where guessing mid-gap is 26% off. Any that it didn't find in the gap (6) count as at its edge. That passed our mark. The tests of the method as it's run here weren't blind: the calculation, and our rules for which values count, were refined after results on those cases had been seen, though nothing was fitted to them."}, "values": {"host_band_gap_eV": 1.36, "stable_charges": [2, 1, 0], "transition_levels": [{"charges": "+2/+1", "above_valence_band_eV": 0.9, "below_conduction_band_eV": 0.45}, {"charges": "+1/0", "above_valence_band_eV": 1.28, "below_conduction_band_eV": 0.08}], "capture_of_a_carrier": {"check_of_the_relaxation_energy": {"method": "r²SCAN in VASP, on its own structures, corrected for each cell's size", "in_the_first_supercell_at_one_k_point_eV": 0.22, "in_128_atoms_with_four_k_points_eV": 0.19}, "charge_before": 1, "captures": "hole", "zero_phonon_line_eV": 0.9, "relaxation_energy_eV": 0.22, "mean_phonon_energy_meV": 24, "huang_rhys_factor": 9.4, "classical_barrier_to_nonradiative_capture_eV": 0.52, "emission_peak_if_radiative_eV": 0.68, "emission_width_at_300_K_eV": 0.26}}}, "DD-RSH-CAM": {"method": {"name": "DD-RSH-CAM supercell at one k-point, with the atoms relaxed from where r²SCAN left them after a search in PBEsol, and corrected for its size, with r²SCAN's changes of energy in a larger supercell of 128 atoms at four k-points", "program": "Our DFT code, after the semilocal runs in VASP 6.6.1, with our own scripts for the search, the relaxations and the size correction", "known_error": "As it's run here, against 9 measured levels of interstitials (all in Si or Ge), this method was 0.23 eV off on average, or 20% of the gap (54% at worst), and mostly too high, where guessing mid-gap is 26% off. Any that it didn't find in the gap (2) count as at its edge. That missed our pass mark, since it lacked over a fifth of the levels. It gave no value for 1 more. As it's run here, against 31 measured levels of 4d and 5d metals on a site (21 in Si or Ge), this method was 0.17 eV off on average, or 13% of the gap (32% at worst), and mostly too high, where guessing mid-gap is 25% off. Any that it didn't find in the gap (6) count as at its edge. That passed our mark. It gave no value for 2 more. The tests of the method as it's run here weren't blind: the calculation, and our rules for which values count, were refined after results on those cases had been seen, though nothing was fitted to them."}, "values": {"host_band_gap_eV": 1.57, "stable_charges": [2, 1, 0], "transition_levels": [{"charges": "+2/+1", "above_valence_band_eV": 0.92, "below_conduction_band_eV": 0.66}, {"charges": "+1/0", "above_valence_band_eV": 1.3, "below_conduction_band_eV": 0.28}], "capture_of_a_carrier": {"check_of_the_relaxation_energy": {"method": "r²SCAN in VASP, on its own structures, corrected for each cell's size", "in_the_first_supercell_at_one_k_point_eV": 0.22, "in_128_atoms_with_four_k_points_eV": 0.19}, "charge_before": 1, "captures": "hole", "zero_phonon_line_eV": 0.92, "relaxation_energy_eV": 0.21, "mean_phonon_energy_meV": 24, "huang_rhys_factor": 8.8, "classical_barrier_to_nonradiative_capture_eV": 0.61, "emission_peak_if_radiative_eV": 0.71, "emission_width_at_300_K_eV": 0.25}}}}, "agreement": "The functionals r²SCAN, HSE06 and DD-RSH-CAM agree that this defect can turn positive (a donor level), and that it is stable at a charge of +2, +1 and 0. A level counts here however deep it is, and needn't dope the crystal. Of the levels that can be compared, (+1/0) differs most: r²SCAN, HSE06 and DD-RSH-CAM put it 88%, 94% and 83% of the way up their gaps, and differ by 11% of the gap. These results aren't independent: the hybrids start from r²SCAN's structures and spins, or from each other's, and try no other charge, and r²SCAN takes HSE06's band edges.", "formation_energy_from_the_elements_in_mid_gap": {"about": "The guest comes from its element at 0 K, and any atom that it replaces returns to its own, so no compound limits their chemical potentials. The Fermi level is in the middle of HSE06's gap, and each method has its own lowest charge there. The elements have r²SCAN's structures and magnetic orders in each method, but for weak moments and moves worth under 0.05 eV, and any change that r²SCAN found in a larger supercell is added in each. Unless it's noted otherwise, the r²SCAN and rev-vdW-DF2 values are VASP's, shifted by our DFT code's difference from it on single points in r²SCAN. The HSE06 value comes from the same code and supercells as its levels, with no dispersion forces. The rev-vdW-DF2 value comes from single points in VASP on r²SCAN's structures and spins, at each charge within 0.5 eV of the lowest in r²SCAN. HSE06's and rev-vdW-DF2's formation energies haven't been checked against measurements. HSE06's value rests on elemental Ta, and a hybrid is poorly suited to a metal with partly filled d bands.", "r²SCAN": {"program": "VASP, shifted towards our DFT code", "charge": 2, "energy_eV": 3.89}, "HSE06": {"program": "our DFT code", "charge": 2, "energy_eV": 3.75, "by_charge_with_fermi_level_at_valence_band_top_eV": {"+2": 2.39, "+1": 3.29, "0": 4.57}}, "rev-vdW-DF2": {"program": "VASP, shifted towards our DFT code", "charge": 2, "energy_eV": 4.06}, "agreement": {"on_the_sign": "they agree", "spread_eV": 0.31, "spread_as_percent_of_the_mean_size": 8}}, "explaining_quantities": {"about": "These are for the first supercell, and the charges that came out stable, except those whose energy is only an estimate. Each functional relaxes from the last one's structure, and stops once it's predicted to gain under 8 meV more (16 in r²SCAN, after its first step), so distances may be a few hundredths of an Å off its own minimum, or still the last one's. One k-point can split bonds that should be equal, by as much as 6% for a soft centre in a narrow gap, and so a splitting of that size doesn't show a real distortion. A guest's move off its site may be false too. Orbitals are Kohn–Sham ones at the supercell's one k-point, which misses the band edges, and count from that functional's own valence-band top with no correction for the cell's charge, so they aren't transition levels. The nearest atoms needn't all be bonded.", "host_band_edges_on_r²SCAN's_structure_with_the_mean_potentials_aligned": {"r²SCAN": {"valence_band_top_eV": 0.0, "conduction_band_bottom_eV": 0.93}, "HSE06": {"valence_band_top_eV": -0.17, "conduction_band_bottom_eV": 1.19}}, "host_static_permittivity_in_r²SCAN_principal_values": [13.6, 13.6, 13.6], "r²SCAN": {"moments_and_shares": "within VASP's atomic spheres", "by_charge": {"+2": {"nearest_atoms_Å": {"Ga": [2.64, 2.65, 2.65, 2.65], "As": [2.85, 2.85, 2.86, 2.86, 2.86, 2.87]}, "largest_move_of_a_host_atom_Å": 0.2, "the_cell's_moment_μB": 3, "moment_on_the_guest_μB": 1.45, "highest_filled_orbital": {"eV": 0.14, "percent_on_the_guest": 48}, "lowest_empty_orbital": {"eV": 1.15, "percent_on_the_guest": 48}}, "+1": {"nearest_atoms_Å": {"Ga": [2.53, 2.59, 2.68, 2.68], "As": [2.83, 2.83, 2.86, 2.88, 2.88, 2.94]}, "largest_move_of_a_host_atom_Å": 0.2, "the_cell's_moment_μB": 2, "moment_on_the_guest_μB": 0.95, "highest_filled_orbital": {"eV": 0.76, "percent_on_the_guest": 48}, "lowest_empty_orbital": {"eV": 1.27, "percent_on_the_guest": 44}}, "0": {"nearest_atoms_Å": {"Ga": [2.5, 2.51, 2.67, 2.74], "As": [2.83, 2.85, 2.88, 2.88, 2.9, 2.92]}, "largest_move_of_a_host_atom_Å": 0.26, "the_cell's_moment_μB": 1, "moment_on_the_guest_μB": 0.5, "highest_filled_orbital": {"eV": 0.93, "percent_on_the_guest": 44}, "lowest_empty_orbital": {"eV": 1.58, "percent_on_the_guest": 44}}}}, "HSE06": {"moments_and_shares": "Hirshfeld's and Voronoi's, in our DFT code", "by_charge": {"+2": {"nearest_atoms_Å": {"Ga": [2.66, 2.66, 2.67, 2.67], "As": [2.84, 2.84, 2.84, 2.84, 2.84, 2.85]}, "largest_move_of_a_host_atom_Å": 0.21, "the_cell's_moment_μB": 3, "moment_on_the_guest_μB": 1.68, "highest_filled_orbital": {"eV": 0.11, "percent_on_the_guest": 35}, "lowest_empty_orbital": {"eV": 1.61, "percent_on_the_guest": 30}}, "+1": {"nearest_atoms_Å": {"Ga": [2.54, 2.63, 2.7, 2.71], "As": [2.81, 2.81, 2.84, 2.85, 2.86, 2.91]}, "largest_move_of_a_host_atom_Å": 0.23, "the_cell's_moment_μB": 2, "moment_on_the_guest_μB": 1.12, "highest_filled_orbital": {"eV": 0.8, "percent_on_the_guest": 35}, "lowest_empty_orbital": {"eV": 1.75, "percent_on_the_guest": 28}}, "0": {"nearest_atoms_Å": {"Ga": [2.52, 2.52, 2.69, 2.76], "As": [2.81, 2.83, 2.86, 2.87, 2.89, 2.89]}, "largest_move_of_a_host_atom_Å": 0.27, "the_cell's_moment_μB": 1, "moment_on_the_guest_μB": 0.59, "highest_filled_orbital": {"eV": 0.99, "percent_on_the_guest": 31}, "lowest_empty_orbital": {"eV": 2.04, "percent_on_the_guest": 26}}}}, "DD-RSH-CAM": {"moments_and_shares": "Hirshfeld's and Voronoi's, in our DFT code", "by_charge": {"+2": {"nearest_atoms_Å": {"Ga": [2.67, 2.67, 2.68, 2.68], "As": [2.83, 2.83, 2.83, 2.83, 2.83, 2.85]}, "largest_move_of_a_host_atom_Å": 0.22, "the_cell's_moment_μB": 3, "moment_on_the_guest_μB": 1.7, "highest_filled_orbital": {"eV": 0.07, "percent_on_the_guest": 35}, "lowest_empty_orbital": {"eV": 1.63, "percent_on_the_guest": 30}}, "+1": {"nearest_atoms_Å": {"Ga": [2.54, 2.64, 2.69, 2.7], "As": [2.81, 2.81, 2.83, 2.85, 2.86, 2.89]}, "largest_move_of_a_host_atom_Å": 0.23, "the_cell's_moment_μB": 2, "moment_on_the_guest_μB": 1.13, "highest_filled_orbital": {"eV": 0.81, "percent_on_the_guest": 34}, "lowest_empty_orbital": {"eV": 1.77, "percent_on_the_guest": 28}}, "0": {"nearest_atoms_Å": {"Ga": [2.53, 2.53, 2.69, 2.75], "As": [2.8, 2.83, 2.85, 2.86, 2.88, 2.88]}, "largest_move_of_a_host_atom_Å": 0.27, "the_cell's_moment_μB": 1, "moment_on_the_guest_μB": 0.59, "highest_filled_orbital": {"eV": 0.99, "percent_on_the_guest": 31}, "lowest_empty_orbital": {"eV": 2.03, "percent_on_the_guest": 27}}}}}, "structure": {"host": {"relaxed_in": "r²SCAN", "relaxed_by": "our DFT code", "cell": {"a": 5.668}, "sites": [["Ga", "4a", 0, 0, 0], ["As", "4c", 0.25, 0.25, 0.25]], "starting_structure": "a measured one from the Crystallography Open Database"}, "defect_in_r²SCAN": {"supercell_vectors_Å": [[-8.502, 0.0, 8.502], [0.0, 8.502, 8.502], [-8.502, 8.502, 0.0]], "the_16_nearest_atoms_from_the_guest_by_charge_Å": {"+2": [["Ga", 1.52, 1.53, 1.53], ["Ga", -1.52, 1.53, -1.53], ["Ga", -1.53, -1.54, 1.53], ["Ga", 1.53, -1.54, -1.53], ["As", -2.85, -0.01, 0.01], ["As", 2.85, -0.01, -0.01], ["As", 0.0, 2.86, 0.0], ["As", 0.01, -0.01, -2.86], ["As", -0.01, -0.01, 2.86], ["As", 0.0, -2.87, 0.0], ["Ga", 1.45, 4.25, -1.44], ["Ga", -4.26, 1.43, 1.45], ["Ga", -1.44, 4.25, 1.44], ["Ga", -4.25, -1.45, -1.44], ["Ga", 4.26, 1.43, -1.45], ["Ga", 4.25, -1.45, 1.44]], "+1": [["Ga", -1.45, 1.5, -1.44], ["Ga", 1.47, 1.56, 1.46], ["Ga", -1.56, -1.55, 1.52], ["Ga", 1.53, -1.56, -1.56], ["As", -0.02, -0.06, 2.83], ["As", 2.83, -0.06, -0.02], ["As", 0.01, -2.86, 0.0], ["As", 0.05, -0.06, -2.87], ["As", -2.88, -0.06, 0.04], ["As", 0.01, 2.94, 0.01], ["Ga", 4.25, 1.39, -1.43], ["Ga", -1.43, 1.39, 4.25], ["Ga", 1.45, 1.39, -4.25], ["Ga", -4.25, 1.39, 1.45], ["Ga", 1.42, -1.47, 4.24], ["Ga", 4.24, -1.47, 1.42]], "0": [["Ga", 1.45, 1.45, 1.43], ["Ga", -1.45, 1.44, -1.45], ["Ga", 1.55, -1.51, -1.58], ["Ga", -1.61, -1.57, 1.57], ["As", -0.04, -2.83, 0.01], ["As", -0.13, -0.08, 2.84], ["As", -2.88, -0.08, 0.08], ["As", 2.88, -0.06, -0.1], ["As", 0.06, -0.05, -2.9], ["As", -0.01, 2.92, -0.01], ["Ga", 1.37, -1.46, 4.22], ["Ga", 4.22, -1.46, 1.38], ["Ga", -1.45, 4.22, 1.43], ["Ga", -1.49, 1.36, 4.23], ["Ga", 1.43, 4.23, -1.44], ["Ga", -4.26, 1.36, 1.46]]}}}, "notes": {"on all the methods": ["Charges from +5 to −1 were calculated, in a supercell of 54 atoms whose images lie 12.0 Å apart. There, at one mean-value k-point, away from Γ, VASP relaxed 107 defect structures with PBEsol, and then, with r²SCAN, the best at each charge that the defect held. A relaxation stops, often at its first step in the second functional, once it is predicted to gain under 4 meV more in the first or 8 meV in the second (16 after its first step), and that gain is counted. One that runs out of steps may have up to 50 meV left. The size correction (after Kumagai and Oba) uses a static permittivity of 13.6. Of the structures in PBEsol, 72 began from random places, at charges of +4, +3, +2, +1, 0 and −1. Where PBEsol left other forms near the best there, the lowest few were relaxed in r²SCAN too. Last, six in PBEsol began from the best structure of a nearby charge. That stage, with its finds carried to nearby charges, lowered the first supercell's own state by 0.07 eV at −1. Since the first supercell's size can decide between close structures, one more of them, at a charge of 0, was relaxed in r²SCAN in a larger one too. No clearly lower state came of that.", "Only its likeliest places and some random ones were calculated, so a lower one may have been missed.", "A guest that takes a host atom's site, and leaves that atom between the others, can count as this defect too, but the search often misses such forms. The values aren't compared with those of the two as separate defects, which may cost less.", "Only the nearest neighbours are listed, so longer bonds may be left out.", "Every value leaves out spin–orbit coupling, which in r²SCAN narrows the host's gap by 0.11 eV (11%). It is strong in the 5d shell of Ta, so any level or spin that involves that shell is less sure.", "The host was relaxed with its symmetry kept. On a coarser k-mesh that both codes took, VASP's gap with the supercell's PAW files differs from our DFT code's in HSE06 by −0.016 eV (−1.2%), and in DD-RSH-CAM by −0.075 eV (−4.7%). The conduction-band bottom is set by our DFT code's gap, so depths below it from VASP's cells would change by as much against VASP's own.", "DD-RSH-CAM's share of exact exchange comes from the electronic permittivity in r²SCAN, and wasn't made self-consistent. Fitted to the screening in the random-phase approximation on r²SCAN's bands, its inverse range is 1.20 Å⁻¹.", "The search can still miss a lower structure. In 91 settled defects of a random sample, twelve further random starting structures at each charge that they held lowered the least energy at some Fermi level by over 0.1 eV in 11, in r²SCAN's first supercell. The median of those falls was 0.4 eV (17% of the gap), and the largest 1.9 eV. Counting unstable charges too, 27 of 424 states fell by over 0.1 eV. This record's values include no such further random structures.", "At a charge of −1, the stage with random starts replaced the search's earlier state, for a gain of under 0.5 eV. That earlier state didn't go on to any larger supercell or hybrid, where it could be the lower. ", "To scale any error here, 0.1 eV is 7.4% of this crystal's gap in HSE06. The tests and other runs of ours that the methods' notes cite mostly used earlier builds of the programs."], "on r²SCAN": ["Aligned by the mean electrostatic potential, HSE06's valence-band top lies 0.17 eV below r²SCAN's, and its conduction-band bottom 0.25 eV above r²SCAN's, whose gap is 0.93 eV with the supercell's settings. Unless it is said below, a deep level stays put while those edges move, so its depth changes by that edge's shift.", "With r²SCAN, VASP also relaxed the states that are stable or nearly so in a larger supercell, of 128 atoms whose images lie 16.0 Å apart, and corrected them likewise. That changed their energies by +0.04 eV at +3, −0.01 eV at +2, +0.04 eV at +1, +0.06 eV at 0 and +0.16 eV at −1. In that cell they and the perfect crystal were last relaxed with four k-points in place of one, which by itself changed their energies by up to 0.14 eV. The results include those changes, while the structures and the relaxation that follows a capture are the first cell's. Any other charge takes the change of the nearest one that was repeated. Counting from the valence-band top, the first cell alone gave (+2/+1) at 0.77 eV; (+1/0) at 1.17 eV.", "No negative state was found to be stable in the gap (though the crossing (0/−1) lies only 0.33 eV inside the conduction band).", "At a charge of +2, with three unpaired electrons and 74% of the atoms' spin on one Ta, it has 4 Ga at 2.65 Å and 6 As at 2.86 Å. At a charge of +1, with two unpaired electrons and 72% of the atoms' spin on one Ta, it has 4 Ga at 2.53 to 2.68 Å and 6 As at 2.83 to 2.94 Å. At a charge of 0, with one unpaired electron and 71% of the atoms' spin on one Ta, it has 4 Ga at 2.50 to 2.74 Å and 6 As at 2.83 to 2.92 Å.", "At a charge of −1 it or the atoms near it can rearrange, but the best such structure that was found misses being stable by 0.33 eV where it comes nearest: it has 3 Ga at 2.51 Å and 6 As at 2.70 to 2.97 Å, and one Ga atom has moved 0.9 Å away from it.", "From its element at 0 K, whatever else that would form, it costs 0.50 eV less.", "At a charge of +1 the defect can capture a hole from the valence-band top, which frees 0.82 eV. The atoms then move, by 2.3 amu^½ Å in mass-weighted distance, and give 0.22 eV to phonons, so the emission peaks at 0.59 eV. Of that relaxation, 0.06 eV is the correction for the cell's size, mostly for the ions' polarisation beyond it. The motion and its forces are only those within the cell. By the forces that set off that motion, the phonons' mean energy is 22 meV, and so the Huang–Rhys factor is 10. That makes the band 0.17 eV wide at half its height in the cold, and 0.26 eV at 300 K. The two states' parabolas cross 0.40 eV up, which is the classical barrier to capture without light. Any error in HSE06's gap passes into these energies. Stiff modes rule the phonons' mean energy, so the Huang–Rhys factor is a lower bound. This isn't the light of a transition within Ta's own d or f shells, which wasn't calculated. In our tests of an earlier version of this method in GaN, emission peaks were 0.15 to 0.9 eV too low, or 4 to 26% of its gap.", "Where Ta has a partly filled d or f shell, its levels are less sure, since r²SCAN misplaces such a shell.", "With the Fermi level at the valence-band top, the formation energy is 4.40 eV at a charge of +5. By these runs that charge is never stable, and in a larger cell the defect may not keep it.", "The size correction reaches 2.5 eV in the first supercell, so the energy at a charge of +4 and +3 is less sure.", "The chemical potentials rest on energies at 0 K in r²SCAN, by our DFT code, of the elements, the host and any competing phases, each relaxed within its symmetry and searched for lower magnetic states in small cells. Those phases were picked from lists of known and predicted crystals by earlier calculations and learned potentials' estimates, so one may have been missed. Unmeasured cells that seem to be only the host with a little of the guest weren't counted."], "on HSE06": ["Our DFT code then relaxed the perfect cell and eight of the defect's structures in HSE06, on the same lattice. The perfect cell's atoms hardly moved. The valence-band top is the perfect cell's highest level, moved by HSE06's step from its k-point to the true top, and the gap of 1.4 eV is HSE06's by our DFT code.", "At each structure's end our DFT code searched for a lower electronic state, with the net spin free. The atoms were held in that search, so it can miss a state that is lower only once they have moved. For the states that count it found none more than 0.03 eV lower.", "With r²SCAN, VASP also relaxed the states that are stable or nearly so in a larger supercell, of 128 atoms whose images lie 16.0 Å apart, and corrected them likewise. That changed their energies by +0.04 eV at +3, −0.01 eV at +2, +0.04 eV at +1, +0.06 eV at 0 and +0.16 eV at −1. In that cell they and the perfect crystal were last relaxed with four k-points in place of one, which by itself changed their energies by up to 0.14 eV. HSE06 wasn't run in that cell, and its energies at those charges are given the same changes. Any other charge takes the change of the nearest one that was repeated.", "As the Fermi level rises through the gap, the defect's charge goes from +2 to +1, then 0. (+2/+1) lies 0.90 eV above the valence-band top and 0.45 eV below the conduction-band bottom. (+1/0) lies 1.28 eV above the valence-band top and 0.08 eV below the conduction-band bottom. No negative state was found to be stable in the gap (though the crossing (0/−1) lies only 0.40 eV inside the conduction band).", "Counting from the valence-band top, the study from r²SCAN's energies, in the same gap, has (+2/+1) at 0.82 eV; (+1/0) at 1.19 eV.", "At a charge of +2, with three unpaired electrons and 56% of the atoms' spin on one Ta, it has 4 Ga at 2.66 Å and 6 As at 2.84 Å. At a charge of +1, with two unpaired electrons and 56% of the atoms' spin on one Ta, it has 4 Ga at 2.54 to 2.71 Å and 6 As at 2.81 to 2.91 Å. At a charge of 0, with one unpaired electron and 58% of the atoms' spin on one Ta, it has 4 Ga at 2.52 to 2.76 Å and 6 As at 2.81 to 2.89 Å.", "At a charge of −1 it can rearrange, but the best such structure that was found misses being stable by 0.40 eV where it comes nearest: it has 3 Ga at 2.52 Å and 6 As at 2.70 to 2.93 Å, and one Ga atom has moved 0.8 Å away from it.", "The defect's own relaxation in HSE06 gained 0.00 eV at +5, 0.00 eV at +4, 0.02 eV at +3, 0.02 eV at +2, 0.02 eV at +1, 0.01 eV at 0 and 0.01 eV at −1.", "At a charge of +1 the defect can capture a hole from the valence-band top, which frees 0.90 eV. The atoms then move, by 2.3 amu^½ Å in mass-weighted distance, and give 0.22 eV to phonons, so the emission peaks at 0.68 eV. Of that relaxation, 0.06 eV is the correction for the cell's size, mostly for the ions' polarisation beyond it. The motion and its forces are only those within the cell. By the forces that set off that motion, the phonons' mean energy is 24 meV, and so the Huang–Rhys factor is 9.4. That makes the band 0.17 eV wide at half its height in the cold, and 0.26 eV at 300 K. The two states' parabolas cross 0.52 eV up, which is the classical barrier to capture without light. Any error in HSE06's gap passes into these energies. Stiff modes rule the phonons' mean energy, so the Huang–Rhys factor is a lower bound. This isn't the light of a transition within Ta's own d or f shells, which wasn't calculated. This hybrid's light, as it's calculated here, wasn't checked against measurement.", "Where Ta has a partly filled d or f shell, its levels are less sure, since its starting structures and spins come from semilocal functionals, and a hybrid too can misplace such a shell."], "on DD-RSH-CAM": ["Our DFT code then relaxed the perfect cell and eight of the defect's structures in DD-RSH-CAM, on the same lattice. The perfect cell's atoms hardly moved. The valence-band top is the perfect cell's highest level, moved by DD-RSH-CAM's step from its k-point to the true top, and the gap of 1.6 eV is DD-RSH-CAM's by our DFT code. DD-RSH-CAM's share of exact exchange falls from 100% at short range to 9% at long range, which is the inverse of the crystal's electronic permittivity, and is half way between at 0.4 Å.", "At each structure's end our DFT code searched for a lower electronic state, with the net spin free. The atoms were held in that search, so it can miss a state that is lower only once they have moved. For the states that count it found none more than 0.03 eV lower.", "With r²SCAN, VASP also relaxed the states that are stable or nearly so in a larger supercell, of 128 atoms whose images lie 16.0 Å apart, and corrected them likewise. That changed their energies by +0.04 eV at +3, −0.01 eV at +2, +0.04 eV at +1, +0.06 eV at 0 and +0.16 eV at −1. In that cell they and the perfect crystal were last relaxed with four k-points in place of one, which by itself changed their energies by up to 0.14 eV. DD-RSH-CAM wasn't run in that cell, and its energies at those charges are given the same changes. Any other charge takes the change of the nearest one that was repeated.", "As the Fermi level rises through the gap, the defect's charge goes from +2 to +1, then 0. (+2/+1) lies 0.92 eV above the valence-band top and 0.66 eV below the conduction-band bottom. (+1/0) lies 1.30 eV above the valence-band top and 0.28 eV below the conduction-band bottom. No negative state was found to be stable in the gap (though the crossing (0/−1) lies only 0.26 eV inside the conduction band).", "Counting from the valence-band top, the study from r²SCAN's energies, in HSE06's gap of 1.4 eV, has (+2/+1) at 0.82 eV; (+1/0) at 1.19 eV. That puts (+2/+1) 0.54 eV and (+1/0) 0.16 eV below HSE06's conduction-band bottom.", "At a charge of +2, with three unpaired electrons and 56% of the atoms' spin on one Ta, it has 4 Ga at 2.67 Å and 6 As at 2.83 Å. At a charge of +1, with two unpaired electrons and 56% of the atoms' spin on one Ta, it has 4 Ga at 2.54 to 2.70 Å and 6 As at 2.81 to 2.89 Å. At a charge of 0, with one unpaired electron and 58% of the atoms' spin on one Ta, it has 4 Ga at 2.53 to 2.75 Å and 6 As at 2.80 to 2.88 Å.", "At a charge of −1 it can rearrange, but the best such structure that was found misses being stable by 0.26 eV where it comes nearest: it has 3 Ga at 2.52 to 2.55 Å and 6 As at 2.69 to 2.91 Å, and one Ga atom has moved 0.8 Å away from it.", "The defect's own relaxation in DD-RSH-CAM gained 0.01 eV at +5, 0.00 eV at +4, 0.04 eV at +3, 0.03 eV at +2, 0.04 eV at +1, 0.03 eV at 0 and 0.04 eV at −1.", "At a charge of +1 the defect can capture a hole from the valence-band top, which frees 0.92 eV. The atoms then move, by 2.2 amu^½ Å in mass-weighted distance, and give 0.21 eV to phonons, so the emission peaks at 0.71 eV. Of that relaxation, 0.06 eV is the correction for the cell's size, mostly for the ions' polarisation beyond it. The motion and its forces are only those within the cell. By the forces that set off that motion, the phonons' mean energy is 24 meV, and so the Huang–Rhys factor is 8.8. That makes the band 0.16 eV wide at half its height in the cold, and 0.25 eV at 300 K. The two states' parabolas cross 0.61 eV up, which is the classical barrier to capture without light. Any error in DD-RSH-CAM's gap passes into these energies. Stiff modes rule the phonons' mean energy, so the Huang–Rhys factor is a lower bound. This isn't the light of a transition within Ta's own d or f shells, which wasn't calculated. This hybrid's light, as it's calculated here, wasn't checked against measurement.", "Where Ta has a partly filled d or f shell, its levels are less sure, since its starting structures and spins come from semilocal functionals, and a hybrid too can misplace such a shell."]}, "run_times": ["HSE06 single point, with a search for lower states, in our DFT code (54 atoms): 153 s on 8 vCPUs (AMD EPYC).", "HSE06 relaxation, with a search for lower states, in our DFT code (54 atoms): 97 s on 8 vCPUs (AMD EPYC).", "HSE06 band edges of the host in our DFT code (2 atoms): 4 s on 16 vCPUs (AMD EPYC).", "HSE06 relaxation, with a search for lower states, in our DFT code, 8 runs (55 atoms): 13 to 28 s each on one H200.", "DD-RSH-CAM single point, with a search for lower states, in our DFT code (54 atoms): 197 s on 8 vCPUs (AMD EPYC).", "DD-RSH-CAM relaxation, with a search for lower states, in our DFT code (54 atoms): 93 s on 8 vCPUs (AMD EPYC).", "DD-RSH-CAM band edges of the host in our DFT code (2 atoms): 6 s on 16 vCPUs (AMD EPYC).", "DD-RSH-CAM relaxation, with a search for lower states, in our DFT code, 8 runs (55 atoms): 25 to 50 s each on one H200.", "HSE06 single point, with a search for lower states, in our DFT code (55 atoms): 12 s on one H200.", "DD-RSH-CAM single point, with a search for lower states, in our DFT code (55 atoms): 20 s on one H200.", "HSE06 single point of a reference in our DFT code (1 atoms): 13 s on 8 vCPUs (AMD EPYC).", "r²SCAN single point, with a search for lower states, in our DFT code, 4 runs (54 to 55 atoms): 32 to 81 s each on 8 vCPUs (AMD EPYC).", "r²SCAN single point of a reference in our DFT code (1 atoms): 4 s on 8 vCPUs (AMD EPYC)."]}